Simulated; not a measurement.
{"formula": "CrNi15Ge4", "space_group": "P4/mmm", "property": "Bader charges", "method": {"name": "r²SCAN, with Bader's analysis of the density", "program": "our DFT code", "known_error": "In our tests on over 100 crystals, our DFT code's and VASP's mean charges of an element differed by 0.01 e in the median, and by about 0.3 e at most, in perchlorates, where our DFT code's match a calculation with all the electrons."}, "notes": ["Sites are numbered by element in the order of the structure's list, and are given only where an element's atoms differ by 0.05 e or more.", "A Bader charge is not an oxidation state: in a salt it's usually smaller, and in an alloy it also counts how the atoms share the space.", "Our own script averages the atoms' charges, and gives any maximum of the density on a bond between two like atoms of a non-metal or metalloid to those atoms.", "Electrons between the atoms, as in an electride, count as an atom's unless the density has a maximum there.", "The remaining notes are on the crystal's structure and ground state.", "r²SCAN puts the magnetic metals Cr, Fe and Co too low in energy beside many of their compounds, so one that has been made can seem unstable, most of all where that element is among its competing phases.", "r²SCAN can give a metal moments that are too large, or that the real one lacks, and can choose the wrong order."], "caution": "The crystal's structure or ground state is in some doubt; see the notes after the results.", "structure": {"cell": {"a": 3.532, "c": 17.63}, "sites": [["Cr", "1a", 0, 0, 0], ["Ni", "1c", 0.5, 0.5, 0], ["Ni", "2e", 0, 0.5, 0.5], ["Ni", "2h", 0.5, 0.5, 0.1996], ["Ni", "2h", 0.5, 0.5, 0.3996], ["Ni", "4i", 0, 0.5, 0.0989], ["Ni", "4i", 0, 0.5, 0.2994], ["Ge", "2g", 0, 0, 0.1998], ["Ge", "2g", 0, 0, 0.4]], "relaxed_in": "r²SCAN", "starting_structure": "a calculated one from the Alexandria database"}, "values": {"mean_charges_e": {"Cr": 0.87, "Ni": -0.11, "Ge": 0.21}, "charges_of_unlike_sites_e": {"Ni1": -0.26, "Ni2": -0.07, "Ni3": -0.08, "Ni4": -0.08, "Ni5": -0.18, "Ni6": -0.07}, "mean_basin_volumes_Å3": {"Cr": 9.6, "Ni": 10.7, "Ge": 12.3}}, "ground_state": {"method": "r²SCAN", "program": "our DFT code", "energy_above_hull_meV_per_atom": 11, "magnetic_order": "ferromagnetic", "kind_of_order_is_decided_in_this_method": false}, "notes_on_the_results": {"notes": ["The remaining notes are on the crystal's structure and ground state.", "The magnetic order is undecided, since the lowest states are too close to rank with confidence."]}, "run_times": {"this_property": ["Our DFT code, r²SCAN single point with Bader charges (20 atoms, 968 k-points, spin-polarised): 7.3 min on 32 vCPUs (Intel Xeon)."]}}